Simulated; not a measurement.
{"formula": "GeSe2", "space_group": "I-42d", "property": "a dopant's or impurity's charge states, levels and formation energy", "of": {"defect": "Cu on Ge's site"}, "series": ["Guests on Ge's site in GeSe2 (I-42d)", "Cu on Ge's site in different crystals"], "results": {"r²SCAN+rVV10": {"method": {"name": "r²SCAN+rVV10 supercell at one k-point, searched from several starting structures in PBEsol, with more supplied afterwards, corrected for its size, and set against HSE06's band edges, with the energies of the states that are stable or nearly so from a larger supercell of 96 atoms", "program": "VASP 6.6.1 for the supercells and the alignment of the band edges, and our DFT code for the host's permittivities, gap in HSE06 and competing phases, with our own scripts for the search, the relaxations and the size correction", "known_error": "As it's run here, against 45 measured levels of 3d metals on a site (19 in Si or Ge), this method was 0.21 eV off on average, or 17% of the gap (101% at worst), and mostly too high, where guessing mid-gap is 24% off. Any that it didn't find in the gap (8) count as at its edge. That missed our pass mark, since it often mistook the change from one guest to another. As it's run here, 30 levels of 3d metals were 0.19 eV from measured ones on average, or 22% of their mean depth, and mostly too high. Any that it didn't find in the gap (1) count as at its edge. The tests of the method as it's run here weren't blind: the calculation, and our rules for which values count, were refined after results on those cases had been seen, though nothing was fitted to them. With earlier builds and no larger supercell, a blind test passed our mark on 28 levels of Ti to Cu, nearly all in tetrahedral semiconductors, whose depths were 0.18 eV from measured ones on average (21% of the mean depth), though both in gaps of over 3.5 eV were 0.8 eV too high. Formation energies were checked only for 8 interstitial 3d metals in Si, and were 0.43 eV (16%) from measured ones on average, and mostly too low.", "formation_energies": "They are VASP's, all shifted by under 0.01 eV, which is our DFT code's difference from it on single points at a charge of −1, each with its own elements. That is because VASP's PAW files here are lighter."}, "values": {"host_band_gap_in_HSE06_eV": 2.38, "stable_charges": [3, 2, 0, -1, -2, -3], "further_charges_may_be_stable": true, "transition_levels": [{"charges": "+3/+2", "above_valence_band_eV": 0.13, "below_conduction_band_eV": 2.24}, {"charges": "+2/0", "above_valence_band_eV": 0.25, "below_conduction_band_eV": 2.13}, {"charges": "0/-1", "above_valence_band_eV": 0.78, "below_conduction_band_eV": 1.59}, {"charges": "-1/-2", "above_valence_band_eV": 1.29, "below_conduction_band_eV": 1.09}, {"charges": "-2/-3", "above_valence_band_eV": 2.21, "below_conduction_band_eV": 0.16}], "formation_energy_with_fermi_level_at_valence_band_top_eV": {"+3": 1.18, "+2": 1.31, "+1": 1.56, "0": 1.81, "-1": 2.59, "-2": 3.88, "-3": 6.09}, "formation_energy_with_fermi_level_in_mid_gap_eV": 1.4, "growth_for_these_energies": {"favours_the_defect": "most", "chemical_potentials_from_elements_at_0_K_eV": {"Cu": -0.5, "Ge": -0.9}, "in_equilibrium_with": ["elemental Se", "solid Cu₃GeSe₄ from OQMD"]}, "unpaired_electrons": {"+3": 0, "+2": 1, "0": null, "-1": null, "-2": 1, "-3": 0}, "capture_of_a_carrier": {"charge_before": -2, "captures": "hole", "zero_phonon_line_eV": 1.29, "relaxation_energy_eV": 0.2, "mean_phonon_energy_meV": null, "huang_rhys_factor": null, "classical_barrier_to_nonradiative_capture_eV": 1.46, "emission_peak_if_radiative_eV": 1.09, "emission_width_at_300_K_eV": null}}, "bader_charges": {"method": "Bader's partition of r²SCAN+rVV10's density in our DFT code, on VASP's structures and spins, in units of e. They are usually much smaller than formal charges.", "by_the_cell's_charge": {"+3": {"guest": 0.48, "atom_that_it_replaces": 1.01, "nearest_neighbours": [{"element": "Se", "count": 4, "mean_charge": -0.35, "in_the_perfect_crystal": -0.5}]}, "+2": {"guest": 0.53, "atom_that_it_replaces": 1.01, "nearest_neighbours": [{"element": "Se", "count": 4, "mean_charge": -0.32, "in_the_perfect_crystal": -0.5}]}, "0": {"guest": 0.5, "atom_that_it_replaces": 1.01, "nearest_neighbours": [{"element": "Se", "count": 4, "mean_charge": -0.36, "in_the_perfect_crystal": -0.5}]}, "−1": {"guest": 0.52, "atom_that_it_replaces": 1.01, "nearest_neighbours": [{"element": "Se", "count": 4, "mean_charge": -0.49, "in_the_perfect_crystal": -0.5}]}, "−2": {"guest": 0.51, "atom_that_it_replaces": 1.01, "nearest_neighbours": [{"element": "Se", "count": 4, "mean_charge": -0.57, "in_the_perfect_crystal": -0.5}]}, "−3": {"guest": 0.4, "atom_that_it_replaces": 1.01, "nearest_neighbours": [{"element": "Se", "count": 4, "mean_charge": -0.62, "in_the_perfect_crystal": -0.5}]}}}, "second_code": {"method": "Our DFT code repeated the stable states in r²SCAN+rVV10 as single points on VASP's structures and spins, with its own PAW files and its own energies of the elements. It then searched each for a lower electronic state, with the spin free and the atoms held. The structures, the band edges, any change in a larger supercell and any hydrogen-like estimate are taken from the first calculation, so those aren't checked.", "levels_above_valence_band": {"(+3/+2)": {"VASP_eV": 0.13, "dft_eV": 0.11, "difference_as_percent_of_the_gap": -0.8}, "(+2/0)": {"VASP_eV": 0.25, "dft_eV": 0.24, "difference_as_percent_of_the_gap": -0.3}, "(0/−1)": {"VASP_eV": 0.78, "dft_eV": 0.78, "difference_as_percent_of_the_gap": -0.1}, "(−1/−2)": {"VASP_eV": 1.29, "dft_eV": 1.29, "difference_as_percent_of_the_gap": -0.1}, "(−2/−3)": {"VASP_eV": 2.21, "dft_eV": 2.23, "difference_as_percent_of_the_gap": 0.6}}, "formation_energy_from_the_elements_in_mid_gap": {"VASP_eV": 1.81, "dft_eV": 1.81, "difference_as_percent": -0.2}, "search_by_charge": {"+3": "It found no state more than 0.05 eV lower.", "+2": "It found no state more than 0.05 eV lower.", "0": "It found no state more than 0.05 eV lower.", "−1": "It found no state more than 0.05 eV lower.", "−2": "It found no state more than 0.05 eV lower.", "−3": "It found no state more than 0.05 eV lower."}}, "g0w0": {"method": "Our DFT code ran G₀W₀ from r²SCAN, without spin–orbit coupling, on the host's own cell, with a k-mesh of 4×4×4, and on the defect's closed shells, with the supercell's 48 sites and one k-point. A closed shell's quasiparticle gives the level with the atoms held, and our own code corrects that for the cell's size, taking its charge as a point. VASP's energy of the relaxation that follows is added where an electron leaves, and subtracted where one arrives. A level that takes several electrons at once is the mean of its steps. These levels weren't converged in the cell's size or checked against measurements, and a d or f level can depend strongly on the functional from which G₀W₀ starts.", "host's_gap_eV": 2.7, "levels": {"(+3/+2)": {"r²SCAN+rVV10's_level_as_percent_of_HSE06's_gap": 6, "G₀W₀'s_level_above_its_valence_band_eV": 0.28, "as_percent_of_its_gap": 10, "steps": [{"from_charge": 3, "to_charge": 2, "G₀W₀'s_level_with_the_atoms_held_eV": 1.24, "r²SCAN+rVV10's_relaxation_energy_eV": 0.97, "change_in_a_larger_supercell_eV": 0.01}]}, "(+2/0)": {"r²SCAN+rVV10's_level_as_percent_of_HSE06's_gap": 10, "G₀W₀'s_level_above_its_valence_band_eV": 0.39, "as_percent_of_its_gap": 14, "steps": [{"from_charge": 1, "to_charge": 2, "G₀W₀'s_level_with_the_atoms_held_eV": 0.17, "r²SCAN+rVV10's_relaxation_energy_eV": 0.18, "change_in_a_larger_supercell_eV": 0.01}, {"from_charge": 1, "to_charge": 0, "G₀W₀'s_level_with_the_atoms_held_eV": 1.68, "r²SCAN+rVV10's_relaxation_energy_eV": 1.08, "change_in_a_larger_supercell_eV": -0.17}]}, "(−2/−3)": {"r²SCAN+rVV10's_level_as_percent_of_HSE06's_gap": 93, "G₀W₀'s_level_above_its_valence_band_eV": 2.55, "as_percent_of_its_gap": 95, "steps": [{"from_charge": -3, "to_charge": -2, "G₀W₀'s_level_with_the_atoms_held_eV": 2.4, "r²SCAN+rVV10's_relaxation_energy_eV": 0.17, "change_in_a_larger_supercell_eV": -0.02}]}}}}, "HSE06": {"method": {"name": "HSE06 supercell at one k-point, with the atoms relaxed from where r²SCAN+rVV10 left them after a search in PBEsol, and also from where the other hybrid did, and from the structures that were supplied afterwards, and corrected for its size, with r²SCAN+rVV10's changes of energy in a larger supercell of 96 atoms", "program": "Our DFT code, after the semilocal runs in VASP 6.6.1, with our own scripts for the search, the relaxations and the size correction", "known_error": "As it's run here, against 45 measured levels of 3d metals on a site (19 in Si or Ge), this method was 0.18 eV off on average, or 16% of the gap (101% at worst), where guessing mid-gap is 24% off. Any that it didn't find in the gap (7) count as at its edge. That missed our pass mark, since it often mistook the change from one guest to another. As it's run here, 30 levels of 3d metals were 0.18 eV from measured ones on average, or 21% of their mean depth. Any that it didn't find in the gap (5) count as at its edge. The tests of the method as it's run here weren't blind: the calculation, and our rules for which values count, were refined after results on those cases had been seen, though nothing was fitted to them."}, "values": {"host_band_gap_eV": 2.44, "stable_charges": [3, 1, 0, -2, -3], "further_charges_may_be_stable": true, "transition_levels": [{"charges": "+3/+1", "above_valence_band_eV": 0.29, "below_conduction_band_eV": 2.16}, {"charges": "+1/0", "above_valence_band_eV": 0.48, "below_conduction_band_eV": 1.96}, {"charges": "0/-2", "above_valence_band_eV": 1.16, "below_conduction_band_eV": 1.29}, {"charges": "-2/-3", "above_valence_band_eV": 2.3, "below_conduction_band_eV": 0.14}]}}, "DD-RSH-CAM": {"method": {"name": "DD-RSH-CAM supercell at one k-point, with the atoms relaxed from where r²SCAN+rVV10 left them after a search in PBEsol, and also from where the other hybrid did, and from the structures that were supplied afterwards, and corrected for its size, with r²SCAN+rVV10's changes of energy in a larger supercell of 96 atoms", "program": "Our DFT code, after the semilocal runs in VASP 6.6.1, with our own scripts for the search, the relaxations and the size correction", "known_error": "As it's run here, against 42 measured levels of 3d metals on a site (19 in Si or Ge), this method was 0.23 eV off on average, or 19% of the gap (89% at worst), where guessing mid-gap is 24% off. Any that it didn't find in the gap (7) count as at its edge. That missed our pass mark, since it often mistook the change from one guest to another. It gave no value for 3 more. As it's run here, 27 levels of 3d metals were 0.44 eV from measured ones on average, or 51% of their mean depth. We count that as a miss. Any that it didn't find in the gap (7) count as at its edge. It gave no value for 3 more, which may be the harder ones. The tests of the method as it's run here weren't blind: the calculation, and our rules for which values count, were refined after results on those cases had been seen, though nothing was fitted to them."}, "values": {"host_band_gap_eV": 2.85, "stable_charges": [3, 2, 0, -2], "transition_levels": [{"charges": "+3/+2", "above_valence_band_eV": 0.31, "below_conduction_band_eV": 2.55}, {"charges": "+2/0", "above_valence_band_eV": 0.48, "below_conduction_band_eV": 2.37}, {"charges": "0/-2", "above_valence_band_eV": 1.31, "below_conduction_band_eV": 1.54}]}}}, "agreement": "The functionals r²SCAN+rVV10, HSE06 and DD-RSH-CAM agree that this defect can turn positive (a donor level) or negative (an acceptor level), but not on its charges: in r²SCAN+rVV10 it is stable at a charge of +3, +2, 0, −1, −2 and −3; in HSE06 at +3, +1, 0, −2 and −3; in DD-RSH-CAM at +3, +2, 0 and −2. A level counts here however deep it is, and needn't dope the crystal. Further charges may be stable in r²SCAN+rVV10 and HSE06. Of the levels that can be compared, (+3/+2) differs most: r²SCAN+rVV10 and DD-RSH-CAM put it 5% and 11% of the way up their gaps, and differ by 6% of the gap. These results aren't independent: they share the structures that were supplied, the hybrids otherwise start from r²SCAN+rVV10's structures and spins, or from each other's, and try no other charge, and r²SCAN+rVV10 takes HSE06's band edges. At a charge of +1 their spins differ, with a net moment of 0 μB in r²SCAN+rVV10, 0 μB in HSE06 and 2 μB in DD-RSH-CAM.", "formation_energy_from_the_elements_in_mid_gap": {"about": "The guest comes from its element at 0 K, and any atom that it replaces returns to its own, so no compound limits their chemical potentials. The Fermi level is in the middle of HSE06's gap, and each method has its own lowest charge there. The elements have r²SCAN's structures and magnetic orders in each method, but for weak moments and moves worth under 0.05 eV, and any change that r²SCAN found in a larger supercell is added in each. Unless it's noted otherwise, the r²SCAN and rev-vdW-DF2 values are VASP's, shifted by our DFT code's difference from it on single points in r²SCAN. The HSE06 value comes from the same code and supercells as its levels, with no dispersion forces. The rev-vdW-DF2 value comes from single points in VASP on r²SCAN's structures and spins, at each charge within 0.5 eV of the lowest in r²SCAN. HSE06's and rev-vdW-DF2's formation energies haven't been checked against measurements. The charge in mid-gap is −1 in r²SCAN+rVV10, −2 in HSE06, −1 in rev-vdW-DF2.", "r²SCAN+rVV10": {"program": "VASP, shifted towards our DFT code", "charge": -1, "energy_eV": 1.81}, "HSE06": {"program": "our DFT code", "charge": -2, "energy_eV": 1.96, "by_charge_with_fermi_level_at_valence_band_top_eV": {"+3": 1.03, "+1": 1.6, "0": 2.08, "−2": 4.4, "−3": 6.7}}, "rev-vdW-DF2": {"program": "VASP, shifted towards our DFT code", "charge": -1, "energy_eV": 1.73}, "agreement": {"on_the_sign": "they agree", "spread_eV": 0.23, "spread_as_percent_of_the_mean_size": 13}}, "explaining_quantities": {"about": "These are for the first supercell, and the charges that came out stable, except those whose energy is only an estimate. Each functional relaxes from the last one's structure, and stops once it's predicted to gain under 8 meV more (16 in r²SCAN, after its first step), so distances may be a few hundredths of an Å off its own minimum, or still the last one's. One k-point can split bonds that should be equal, by as much as 6% for a soft centre in a narrow gap, and so a splitting of that size doesn't show a real distortion. A guest's move off its site may be false too. Orbitals are Kohn–Sham ones at the supercell's one k-point, which misses the band edges, and count from that functional's own valence-band top with no correction for the cell's charge, so they aren't transition levels. The nearest atoms needn't all be bonded.", "host_band_edges_on_r²SCAN+rVV10's_structure_with_the_mean_potentials_aligned": {"r²SCAN+rVV10": {"valence_band_top_eV": 0.0, "conduction_band_bottom_eV": 1.8}, "HSE06": {"valence_band_top_eV": -0.28, "conduction_band_bottom_eV": 2.09}}, "host_static_permittivity_in_r²SCAN_principal_values": [9.4, 9.4, 10.5], "r²SCAN+rVV10": {"moments_and_shares": "within VASP's atomic spheres", "nearest_atoms_of_the_replaced_atom_Å": {"Se": [2.37, 2.37, 2.37, 2.37]}, "by_charge": {"+3": {"nearest_atoms_Å": {"Se": [2.43, 2.44, 2.46, 2.62]}, "guest_off_its_site_Å": 2.48, "largest_move_of_a_host_atom_Å": 1.06, "the_cell's_moment_μB": 0, "highest_filled_orbital": {"eV": -0.04, "percent_on_the_guest": 21}, "lowest_empty_orbital": {"eV": 1.4, "percent_on_the_guest": 2}}, "+2": {"nearest_atoms_Å": {"Se": [2.39, 2.4, 2.48, 2.54]}, "guest_off_its_site_Å": 1.87, "largest_move_of_a_host_atom_Å": 0.98, "the_cell's_moment_μB": 1, "moment_on_the_guest_μB": 0.22, "highest_filled_orbital": {"eV": 0.01, "percent_on_the_guest": 9}, "lowest_empty_orbital": {"eV": 0.43, "percent_on_the_guest": 30}}, "0": {"is_settled": false, "nearest_atoms_Å": {"Se": [2.29, 2.3, 2.46, 2.61]}, "guest_off_its_site_Å": 1.09, "largest_move_of_a_host_atom_Å": 0.9, "the_cell's_moment_μB": 1, "moment_on_the_guest_μB": 0.26, "highest_filled_orbital": {"eV": 0.18, "percent_on_the_guest": 14}, "lowest_empty_orbital": {"eV": 0.58, "percent_on_the_guest": 36}}, "-1": {"is_settled": false, "nearest_atoms_Å": {"Se": [2.33, 2.35, 2.36, 2.38]}, "guest_off_its_site_Å": 0.22, "largest_move_of_a_host_atom_Å": 0.2, "the_cell's_moment_μB": 2, "moment_on_the_guest_μB": 0.43, "highest_filled_orbital": {"eV": 0.27, "percent_on_the_guest": 21}, "lowest_empty_orbital": {"eV": 0.62, "percent_on_the_guest": 27}}, "-2": {"nearest_atoms_Å": {"Se": [2.37, 2.37, 2.38, 2.39]}, "guest_off_its_site_Å": 0.02, "largest_move_of_a_host_atom_Å": 0.2, "the_cell's_moment_μB": 1, "moment_on_the_guest_μB": 0.33, "highest_filled_orbital": {"eV": 0.57, "percent_on_the_guest": 31}, "lowest_empty_orbital": {"eV": 1.11, "percent_on_the_guest": 44}}, "-3": {"nearest_atoms_Å": {"Se": [2.37, 2.38, 2.38, 2.39]}, "guest_off_its_site_Å": 0.03, "largest_move_of_a_host_atom_Å": 0.2, "the_cell's_moment_μB": 0, "highest_filled_orbital": {"eV": 1.3, "percent_on_the_guest": 53}, "lowest_empty_orbital": {"eV": 2.18, "percent_on_the_guest": 0}}}}, "HSE06": {"moments_and_shares": "Hirshfeld's and Voronoi's, in our DFT code", "nearest_atoms_of_the_replaced_atom_Å": {"Se": [2.36, 2.36, 2.36, 2.36]}, "by_charge": {"+3": {"nearest_atoms_Å": {"Se": [2.44, 2.47, 2.51, 2.67]}, "guest_off_its_site_Å": 2.47, "largest_move_of_a_host_atom_Å": 1.02, "the_cell's_moment_μB": 0, "highest_filled_orbital": {"eV": -0.1, "percent_on_the_guest": 1}, "lowest_empty_orbital": {"eV": 2.08, "percent_on_the_guest": 3}}, "+1": {"nearest_atoms_Å": {"Se": [2.35, 2.39, 2.55, 2.64]}, "guest_off_its_site_Å": 1.95, "largest_move_of_a_host_atom_Å": 0.9, "the_cell's_moment_μB": 0, "highest_filled_orbital": {"eV": 0.36, "percent_on_the_guest": 16}, "lowest_empty_orbital": {"eV": 1.99, "percent_on_the_guest": 3}}, "0": {"nearest_atoms_Å": {"Se": [2.28, 2.29, 2.46, 2.64]}, "guest_off_its_site_Å": 1.05, "largest_move_of_a_host_atom_Å": 0.92, "the_cell's_moment_μB": 1, "moment_on_the_guest_μB": 0.35, "highest_filled_orbital": {"eV": 0.17, "percent_on_the_guest": 5}, "lowest_empty_orbital": {"eV": 1.1, "percent_on_the_guest": 32}}, "-2": {"nearest_atoms_Å": {"Se": [2.39, 2.39, 2.4, 2.4]}, "guest_off_its_site_Å": 0.01, "largest_move_of_a_host_atom_Å": 0.22, "the_cell's_moment_μB": 1, "moment_on_the_guest_μB": 0.42, "highest_filled_orbital": {"eV": 0.42, "percent_on_the_guest": 10}, "lowest_empty_orbital": {"eV": 1.83, "percent_on_the_guest": 39}}, "-3": {"nearest_atoms_Å": {"Se": [2.41, 2.42, 2.42, 2.42]}, "guest_off_its_site_Å": 0.02, "largest_move_of_a_host_atom_Å": 0.18, "the_cell's_moment_μB": 0, "highest_filled_orbital": {"eV": 1.21, "percent_on_the_guest": 32}, "lowest_empty_orbital": {"eV": 2.85, "percent_on_the_guest": 0}}}}, "DD-RSH-CAM": {"moments_and_shares": "Hirshfeld's and Voronoi's, in our DFT code", "nearest_atoms_of_the_replaced_atom_Å": {"Se": [2.36, 2.36, 2.36, 2.36]}, "by_charge": {"+3": {"nearest_atoms_Å": {"Se": [2.47, 2.55, 2.57, 2.73]}, "guest_off_its_site_Å": 2.46, "largest_move_of_a_host_atom_Å": 1.0, "the_cell's_moment_μB": 0, "highest_filled_orbital": {"eV": -0.09, "percent_on_the_guest": 0}, "lowest_empty_orbital": {"eV": 2.49, "percent_on_the_guest": 2}}, "+2": {"nearest_atoms_Å": {"Se": [2.39, 2.53, 2.54, 2.59]}, "guest_off_its_site_Å": 1.9, "largest_move_of_a_host_atom_Å": 0.91, "the_cell's_moment_μB": 1, "moment_on_the_guest_μB": 0.8, "highest_filled_orbital": {"eV": 0.05, "percent_on_the_guest": 1}, "lowest_empty_orbital": {"eV": 2.3, "percent_on_the_guest": 4}}, "0": {"nearest_atoms_Å": {"Se": [2.31, 2.32, 2.56, 2.68]}, "guest_off_its_site_Å": 1.12, "largest_move_of_a_host_atom_Å": 0.88, "the_cell's_moment_μB": 1, "moment_on_the_guest_μB": 0.84, "highest_filled_orbital": {"eV": 0.05, "percent_on_the_guest": 2}, "lowest_empty_orbital": {"eV": 2.79, "percent_on_the_guest": 21}}, "-2": {"nearest_atoms_Å": {"Se": [2.44, 2.44, 2.44, 2.44]}, "guest_off_its_site_Å": 0.01, "largest_move_of_a_host_atom_Å": 0.2, "the_cell's_moment_μB": 1, "moment_on_the_guest_μB": 0.84, "highest_filled_orbital": {"eV": 0.26, "percent_on_the_guest": 4}, "lowest_empty_orbital": {"eV": 3.25, "percent_on_the_guest": 1}}}}}, "structure": {"host": {"relaxed_in": "r²SCAN+rVV10", "relaxed_by": "our DFT code", "cell": {"a": 5.793, "c": 9.642}, "sites": [["Ge", "4a", 0, 0, 0], ["Se", "8d", 0.2477, 0.25, 0.125]], "starting_structure": "a calculated one from the Materials Project"}, "defect_in_r²SCAN+rVV10": {"supercell_vectors_Å": [[-11.586, 0.0, 0.0], [0.0, -11.586, 0.0], [-5.793, -5.793, 9.642]], "the_16_nearest_atoms_from_the_guest_by_charge_Å": {"+3": [["Se", -0.93, 0.63, -2.16], ["Se", -0.28, 1.01, 2.2], ["Se", 2.44, -0.16, -0.24], ["Se", -0.78, -2.46, 0.41], ["Ge", -2.5, 2.2, -1.18], ["Se", 2.34, -1.92, -1.86], ["Se", -3.55, 0.66, 0.26], ["Se", 1.46, 2.65, 2.15], ["Ge", 0.71, -0.71, 3.7], ["Se", -1.06, 3.95, -0.25], ["Ge", -2.19, -1.15, -3.29], ["Se", 2.14, -2.35, 2.71], ["Ge", 0.73, -3.89, 1.61], ["Ge", 3.72, 1.74, -1.3], ["Se", 2.18, 3.24, -2.31], ["Ge", -2.31, -3.95, -0.7]], "+2": [["Se", 2.18, -0.98, -0.11], ["Se", -1.02, 2.17, 0.09], ["Se", -0.38, 0.15, 2.45], ["Se", -1.25, -0.36, -2.18], ["Ge", -2.79, 1.07, -0.98], ["Se", 1.4, 1.77, 2.55], ["Se", -1.06, -3.37, 0.51], ["Ge", 3.45, 0.89, -1.24], ["Se", 1.91, 2.38, -2.25], ["Se", 2.01, -2.77, -1.74], ["Se", -4.03, -0.48, 0.31], ["Ge", 0.57, -1.68, 3.88], ["Ge", -2.44, -2.18, -3.25], ["Se", 1.91, -3.36, 2.84], ["Se", 1.8, -0.44, -4.59], ["Se", 4.47, 2.27, 0.36]], "0, not settled": [["Se", 1.63, -1.56, -0.38], ["Se", -1.73, 1.47, -0.34], ["Se", 0.82, 0.71, 2.21], ["Se", -1.02, -0.93, 2.21], ["Se", 1.51, 1.42, -2.61], ["Ge", 3.01, -0.06, -1.48], ["Ge", -3.11, -0.01, -1.43], ["Se", -1.66, -1.48, -2.65], ["Ge", -0.21, 2.63, 3.4], ["Ge", 0.04, -2.74, 3.45], ["Se", 4.28, 1.41, -0.12], ["Se", 1.39, 4.33, -0.1], ["Se", -1.52, -4.37, -0.08], ["Se", -4.42, -1.49, -0.11], ["Se", -1.51, 4.23, 2.22], ["Se", 1.38, -4.32, 2.28]], "-1, not settled": [["Se", -1.55, 1.48, -0.93], ["Se", 1.64, -1.45, -0.85], ["Se", -1.41, -1.36, 1.31], ["Se", 1.43, 1.34, 1.34], ["Ge", -2.88, 0.07, -2.2], ["Ge", 2.94, -0.06, -2.16], ["Ge", -0.06, -2.82, 2.53], ["Ge", 0.08, 2.8, 2.55], ["Se", -1.44, -1.44, -3.37], ["Se", 1.5, 1.43, -3.35], ["Se", 1.49, -1.45, 3.73], ["Se", -1.42, 1.43, 3.79], ["Se", -4.3, -1.43, -1.0], ["Se", 1.46, 4.34, -1.0], ["Se", -1.4, -4.38, -1.02], ["Se", 4.42, 1.43, -1.01]], "-2": [["Se", -1.49, -1.49, 1.08], ["Se", 1.56, -1.46, -1.02], ["Se", -1.5, 1.5, -1.08], ["Se", 1.46, 1.57, 1.05], ["Ge", -0.12, -2.84, 2.34], ["Ge", -2.85, 0.13, -2.32], ["Ge", 2.87, -0.08, -2.3], ["Ge", 0.09, 2.87, 2.34], ["Se", 1.46, 1.45, -3.5], ["Se", 1.44, -1.44, 3.52], ["Se", -1.46, -1.42, -3.52], ["Se", -1.43, 1.46, 3.56], ["Se", 1.4, -4.35, 1.26], ["Se", -4.36, -1.39, -1.25], ["Se", -1.43, -4.36, -1.22], ["Se", -4.35, 1.45, 1.26]], "-3": [["Se", 1.48, -1.47, -1.13], ["Se", -1.52, -1.46, 1.11], ["Se", 1.45, 1.52, 1.13], ["Se", -1.48, 1.48, -1.15], ["Ge", -0.2, -2.83, 2.33], ["Ge", 2.84, -0.15, -2.36], ["Ge", 0.12, 2.86, 2.36], ["Ge", -2.85, 0.16, -2.37], ["Se", 1.41, -1.45, 3.48], ["Se", 1.43, 1.44, -3.51], ["Se", -1.47, -1.45, -3.52], ["Se", -1.46, 1.45, 3.53], ["Se", 4.34, -1.44, 1.18], ["Se", 1.41, 4.35, -1.21], ["Se", 1.36, -4.35, 1.27], ["Se", 4.35, 1.39, -1.29]]}}}, "notes": {"on all the methods": ["Charges from +3 to −3 were calculated, in a supercell of 48 atoms whose images lie 11.6 Å apart. There, at one mean-value k-point, away from Γ, VASP relaxed 111 defect structures with PBEsol, and then, with r²SCAN+rVV10, the best at each charge that the defect held. A relaxation stops, often at its first step in the second functional, once it is predicted to gain under 4 meV more in the first or 8 meV in the second (16 after its first step), and that gain is counted. One that runs out of steps may have up to 50 meV left. The size correction (after Kumagai and Oba) uses a static permittivity of 9.4 to 10.5 by axis. Of the structures in PBEsol, 60 began from random distortions, at charges of +3, +2, +1, 0, −1, −2 and −3. Where PBEsol left other forms near the best there, the lowest few were relaxed in r²SCAN+rVV10 too. Last, 14 in PBEsol began from the best structure of a nearby charge. That stage found no clearly lower state that is counted. Since the first supercell's size can decide between close structures, five more of them, at charges of +2, +1 and 0, were relaxed in r²SCAN+rVV10 in a larger one too. No clearly lower state came of that. After all that, one more structure was supplied, since other runs of ours suggested a lower state or a further stable charge. At +3 there was one that we had relaxed from HSE06's structure in a first pass. That one was relaxed in r²SCAN+rVV10 in the first supercell and, if it was sound there, in the larger one, which decides. That lowered r²SCAN+rVV10's own state by 0.47 eV at +3. No such find was supplied at other charges, whose changes in the larger supercell stay as they were.", "Only the nearest neighbours are listed, so longer bonds may be left out.", "Every value leaves out spin–orbit coupling, which in r²SCAN+rVV10 narrows the host's gap by 0.06 eV (4%).", "The host was relaxed with its symmetry kept. On a coarser k-mesh that both codes took, VASP's gap with the supercell's PAW files differs from our DFT code's in HSE06 by +0.000 eV (+0.0%), and in DD-RSH-CAM by −0.019 eV (−0.7%).", "DD-RSH-CAM's share of exact exchange comes from the electronic permittivity in r²SCAN, and wasn't made self-consistent. Fitted to the screening in the random-phase approximation on r²SCAN's bands, its inverse range is 1.19 Å⁻¹.", "The search can still miss a lower structure. In 91 settled defects of a random sample, twelve further random starting structures at each charge that they held lowered the least energy at some Fermi level by over 0.1 eV in 11, in r²SCAN's first supercell. The median of those falls was 0.4 eV (17% of the gap), and the largest 1.9 eV. Counting unstable charges too, 27 of 424 states fell by over 0.1 eV. This record's values include no such further random structures.", "To scale any error here, 0.1 eV is 4.2% of this crystal's gap in HSE06. The tests and other runs of ours that the methods' notes cite mostly used earlier builds of the programs."], "on r²SCAN+rVV10": ["Aligned by the mean electrostatic potential, HSE06's valence-band top lies 0.28 eV below r²SCAN+rVV10's, and its conduction-band bottom 0.29 eV above r²SCAN+rVV10's, whose gap is 1.80 eV with the supercell's settings. Unless it is said below, a deep level stays put while those edges move, so its depth changes by that edge's shift.", "With r²SCAN+rVV10, VASP also relaxed the states that are stable or nearly so in a larger supercell, of 96 atoms whose images lie 15.1 Å apart, and corrected them likewise. That changed their energies by +0.05 eV at +3, +0.06 eV at +2, +0.07 eV at +1, −0.10 eV at 0, −0.01 eV at −1, −0.04 eV at −2 and −0.06 eV at −3. The results include those changes, while the structures and the relaxation that follows a capture are the first cell's. Any other charge takes the change of the nearest one that was repeated. Counting from the valence-band top, the first cell alone gave (+3/+2) at 0.12 eV; (+2/+1) at 0.24 eV; (+1/0) at 0.41 eV; (0/−1) at 0.70 eV; (−1/−2) at 1.31 eV; (−2/−3) at 2.23 eV.", "The level (+2/0) takes more than one electron at once, but there the charge +1 lies 0.00 eV higher, so near that a negative U isn't shown.", "At a charge of −3, it has 4 Se at 2.38 Å, where Ge had 4 Se at 2.37 Å. At a charge of −2, with one unpaired electron and 43% of the atoms' spin on one Cu, it has 4 Se at 2.38 Å, where Ge had 4 Se at 2.37 Å. At a charge of −1, with two unpaired electrons and 61% of the atoms' spin on one Cu and two Se, it has 4 Se at 2.33 to 2.38 Å, where Ge had 4 Se at 2.37 Å. At a charge of 0, with one unpaired electron and 54% of the atoms' spin on one Cu and one Se, it has 4 Se at 2.29 to 2.61 Å, where Ge had 4 Se at 2.37 Å, and lies 1.1 Å off the site, and 2 Se atoms have moved 0.7 to 0.9 Å towards the defect's site, and two Se have formed a bond of 2.46 Å. At a charge of +2, with one unpaired electron and 62% of the atoms' spin on one Se and one Cu, it has 4 Se at 2.39 to 2.54 Å, where Ge had 4 Se at 2.37 Å (of which 1 Se is now 3.41 Å away), and lies 1.9 Å off the site, and 3 Se atoms have moved 0.8 to 1.0 Å off their sites, and two Se have formed a bond of 2.41 Å.", "At a charge of −2 the defect can capture a hole from the valence-band top, which frees 1.29 eV. The atoms then move, by 4.0 amu^½ Å in mass-weighted distance, and give 0.20 eV to phonons, so the emission peaks at 1.09 eV. Of that relaxation, 0.07 eV is the correction for the cell's size, mostly for the ions' polarisation beyond it. The motion and its forces are only those within the cell. The two states' parabolas cross 1.5 eV up, which is the classical barrier to capture without light. Any error in HSE06's gap passes into these energies. With the atoms held, the captured hole's level lies near its band as the supercell's own run has that, which needn't be at the edge from which these energies count. So it may be mixed with that band's states, which would weaken the forces, and the phonons' energy, the Huang–Rhys factor and any emission's width aren't settled. This isn't the light of a transition within Cu's own d or f shells, which wasn't calculated. In our tests of an earlier version of this method in GaN, emission peaks were 0.15 to 0.9 eV too low, or 4 to 26% of its gap.", "Where Cu has a partly filled d or f shell, its levels are less sure, since r²SCAN misplaces such a shell. The spin isn't settled, since in the first supercell, with three unpaired electrons the charge of 0 lies only about 0.02 eV higher than with one; and with no unpaired electrons the charge of −1 lies only about 0.04 eV higher than with two. At a charge of +3 even the tetrahedra far from the defect turn, though they keep their bonds, so the energy there depends more than usual on the cell's size. That near the valence-band top, and at so high a charge, (+3/+2) and (+2/0) may not lie in the gap at all, given the error of the correction for the cell's size. That near the conduction-band bottom, and at so high a charge, (−2/−3) may not lie in the gap at all, given the error of the correction for the cell's size.", "With the Fermi level less than 0.44 eV below the conduction-band bottom its energy is below zero, so it would form until it had pushed the Fermi level back.", "The size correction reaches 1.7 eV in the first supercell, so the energy at a charge of −3 is less sure. The level (+3/+2) lies inside r²SCAN's own valence band, and would leave the gap if it moved with that edge to HSE06's. The level (+2/0) lies inside r²SCAN's own valence band, and would leave the gap if it moved with that edge to HSE06's. The level (−2/−3) lies inside r²SCAN's own conduction band, and would leave the gap if it moved with that edge to HSE06's. Its structure at a charge of +3 isn't described here, and may differ by bonds that are broken or made.", "The chemical potentials rest on energies at 0 K in r²SCAN+rVV10, by our DFT code, of the elements, the host and any competing phases, each relaxed within its symmetry and searched for lower magnetic states in small cells. Those phases were picked from lists of known and predicted crystals by earlier calculations and learned potentials' estimates, so one may have been missed. Unmeasured cells that seem to be only the host with a little of the guest weren't counted.", "The potentials depend on a compound of which our lists have no measured structure. If it isn't really so stable, the defect would usually cost less."], "on HSE06": ["Our DFT code then relaxed the perfect cell and 14 of the defect's structures in HSE06, on the same lattice but without dispersion forces. The perfect cell's atoms moved by up to 0.02 Å, which gained 0.05 eV, and the defect's structures were given the same moves beforehand. The valence-band top and the gap of 2.44 eV are HSE06's by our DFT code for the crystal's own cell, whose atoms were relaxed likewise, but on a k-mesh and with its symmetry kept. That widened the gap by 0.07 eV.", "At each structure's end our DFT code searched for a lower electronic state, with the net spin free. The atoms were held in that search, so it can miss a state that is lower only once they have moved. For the states that count it found none more than 0.03 eV lower.", "At a charge of +1 the defect was also relaxed from the structure and spin that it has in DD-RSH-CAM, which gave no clearly lower state that it holds tightly. At a charge of −1 the defect was also relaxed from the structure and spin that it has in DD-RSH-CAM, which gave no clearly lower state that it holds tightly. Last, this hybrid relaxed the defect straight from each supplied structure. At +3 that gave no clearly lower state that is counted.", "With r²SCAN+rVV10, VASP also relaxed the states that are stable or nearly so in a larger supercell, of 96 atoms whose images lie 15.1 Å apart, and corrected them likewise. That changed their energies by +0.05 eV at +3, +0.06 eV at +2, +0.07 eV at +1, −0.10 eV at 0, −0.01 eV at −1, −0.04 eV at −2 and −0.06 eV at −3. HSE06 wasn't run in that cell, and its energies at those charges are given the same changes. Any other charge takes the change of the nearest one that was repeated.", "As the Fermi level rises through the gap, the defect's charge goes from +3 to +1, then 0, then −2, then −3. (+3/+1) lies 0.29 eV above the valence-band top and 2.16 eV below the conduction-band bottom. It takes more than one electron at once, but there the charge +2 lies 0.08 eV higher, so near that a negative U isn't shown. (+1/0) lies 0.48 eV above the valence-band top and 1.96 eV below the conduction-band bottom. (0/−2) lies 1.16 eV above the valence-band top and 1.29 eV below the conduction-band bottom. It takes more than one electron at once, but there the charge −1 lies 0.00 eV higher, so near that a negative U isn't shown. (−2/−3) lies 2.30 eV above the valence-band top and 0.14 eV below the conduction-band bottom.", "Counting from the valence-band top, the study from r²SCAN+rVV10's energies, in HSE06's gap of 2.38 eV on r²SCAN's structure, has (+3/+2) at 0.13 eV; (+2/0) at 0.25 eV; (0/−1) at 0.78 eV; (−1/−2) at 1.29 eV; (−2/−3) at 2.21 eV.", "At a charge of −3, it has 4 Se at 2.42 Å, where Ge had 4 Se at 2.36 Å. At a charge of −2, with one unpaired electron and 42% of the atoms' spin on one Cu, it has 4 Se at 2.39 Å, where Ge had 4 Se at 2.36 Å. At a charge of 0, with one unpaired electron and 56% of the atoms' spin on one Cu and one Se, it has 4 Se at 2.28 to 2.64 Å, where Ge had 4 Se at 2.36 Å, and lies 1.1 Å off the site, and 2 Se atoms have moved 0.7 to 0.9 Å towards the defect's site, and two Se have formed a bond of 2.41 Å. At a charge of +1, it has 4 Se at 2.35 to 2.64 Å, where Ge had 4 Se at 2.36 Å (of which 1 Se is now 3.44 Å away), and lies 2.0 Å off the site, and 4 Se atoms have moved 0.7 to 0.9 Å off their sites, and two Se have formed a bond of 2.36 Å. At a charge of +3, it has 4 Se at 2.44 to 2.67 Å, where Ge had 4 Se at 2.36 Å (of which 2 Se are now 3.74 to 4.09 Å away), and lies 2.5 Å off the site, and 4 Se atoms have moved 0.9 to 1.0 Å off their sites, and two Se have formed a bond of 2.36 Å.", "The defect's own relaxation in HSE06 gained 0.58 eV at +3, 0.05 eV at +2, 0.06 eV at +1, 0.03 eV at 0, 0.02 eV at −1, 0.03 eV at −2 and 0.04 eV at −3.", "The following capture's numbers are only for information, and aren't settled, since one of its two states isn't counted as stable. At a charge of 0 the defect can capture an electron from the conduction-band bottom, which frees 1.28 eV. The atoms then move, by 14.0 amu^½ Å in mass-weighted distance, and give 1.47 eV to phonons, which is more than that, so it gives off no light. Of that relaxation, 0.06 eV is the correction for the cell's size, mostly for the ions' polarisation beyond it. The motion and its forces are only those within the cell. By the forces that set off that motion, the phonons' mean energy is 17 meV, and so the Huang–Rhys factor is 85. The two states' parabolas cross 0.01 eV up, which is the classical barrier to capture without light. Any error in HSE06's gap passes into these energies. This capture is at the level (0/−1), 1.16 eV above the valence-band top and 1.28 eV below the conduction-band bottom. That isn't among the levels above, since the state at a charge of −1 misses being stable by 0.00 eV where it comes nearest. In that state, with two unpaired electrons and 82% of the atoms' spin on one Cu and four Se, it has 4 Se at 2.33 to 2.39 Å, where Ge had 4 Se at 2.36 Å, and lies 0.3 Å off the site.", "Where Cu has a partly filled d or f shell, its levels are less sure, since its starting structures and spins come mostly from semilocal functionals, and a hybrid too can misplace such a shell. At a charge of +3 even the tetrahedra far from the defect turn, though they keep their bonds, so the energy there depends more than usual on the cell's size. That near the valence-band top, and at so high a charge, (+3/+1) may not lie in the gap at all, given the error of the correction for the cell's size. That near the conduction-band bottom, and at so high a charge, (−2/−3) may not lie in the gap at all, given the error of the correction for the cell's size.", "HSE06 often makes so wide a gap too narrow, by a few tenths of an eV or, in the widest, by over 2 eV, so levels may lie further from one edge or both than is given, and one just inside the true gap may be missed.", "At a charge of +1 and +3 it has moved so far that it is really an interstitial beside a vacancy."], "on DD-RSH-CAM": ["Our DFT code then relaxed the perfect cell and 13 of the defect's structures in DD-RSH-CAM, on the same lattice but without dispersion forces. The perfect cell's atoms moved by up to 0.02 Å, which gained 0.07 eV, and the defect's structures were given the same moves beforehand. The valence-band top and the gap of 2.85 eV are DD-RSH-CAM's by our DFT code for the crystal's own cell, whose atoms were relaxed likewise, but on a k-mesh and with its symmetry kept. That widened the gap by 0.09 eV. DD-RSH-CAM's share of exact exchange falls from 100% at short range to 14% at long range, which is the inverse of the crystal's electronic permittivity, and is half way between at 0.4 Å.", "At each structure's end our DFT code searched for a lower electronic state, with the net spin free. The atoms were held in that search, so it can miss a state that is lower only once they have moved. For the states that count it found none more than 0.03 eV lower.", "At a charge of −1 the defect was also relaxed from the structure and spin that it has in HSE06, which gave no clearly lower state that it holds tightly. Last, this hybrid relaxed the defect straight from each supplied structure. At +3 that gave no clearly lower state that is counted.", "With r²SCAN+rVV10, VASP also relaxed the states that are stable or nearly so in a larger supercell, of 96 atoms whose images lie 15.1 Å apart, and corrected them likewise. That changed their energies by +0.05 eV at +3, +0.06 eV at +2, +0.07 eV at +1, −0.10 eV at 0, −0.01 eV at −1, −0.04 eV at −2 and −0.06 eV at −3. DD-RSH-CAM wasn't run in that cell, and its energies at those charges are given the same changes. Any other charge takes the change of the nearest one that was repeated.", "As the Fermi level rises through the gap, the defect's charge goes from +3 to +2, then 0, then −2. (+3/+2) lies 0.31 eV above the valence-band top and 2.55 eV below the conduction-band bottom. (+2/0) lies 0.48 eV above the valence-band top and 2.37 eV below the conduction-band bottom. It takes more than one electron at once (negative U), and there the charge +1 lies 0.10 eV higher. (0/−2) lies 1.31 eV above the valence-band top and 1.54 eV below the conduction-band bottom. It takes more than one electron at once (negative U), and there the charge −1 lies 0.21 eV higher.", "Counting from the valence-band top, the study from r²SCAN+rVV10's energies, in HSE06's gap of 2.4 eV, has (+3/+2) at 0.13 eV; (+2/0) at 0.25 eV; (0/−1) at 0.78 eV; (−1/−2) at 1.29 eV; (−2/−3) at 2.21 eV. That puts (+3/+2) 2.24 eV, (+2/0) 2.13 eV, (0/−1) 1.59 eV, (−1/−2) 1.09 eV and (−2/−3) 0.16 eV below HSE06's conduction-band bottom.", "At a charge of −2, with one unpaired electron and 84% of the atoms' spin on one Cu, it has 4 Se at 2.44 Å, where Ge had 4 Se at 2.36 Å. At a charge of 0, with one unpaired electron and 84% of the atoms' spin on one Cu, it has 4 Se at 2.31 to 2.68 Å, where Ge had 4 Se at 2.36 Å, and lies 1.1 Å off the site, and 2 Se atoms have moved 0.8 to 0.9 Å towards the defect's site, and two Se have formed a bond of 2.40 Å. At a charge of +2, with one unpaired electron and 80% of the atoms' spin on one Cu, it has 4 Se at 2.39 to 2.59 Å, where Ge had 4 Se at 2.36 Å (of which 1 Se is now 3.44 Å away), and lies 1.9 Å off the site, and 4 Se atoms have moved 0.7 to 0.9 Å off their sites, and two Se have formed a bond of 2.36 Å. At a charge of +3, it has 4 Se at 2.47 to 2.73 Å, where Ge had 4 Se at 2.36 Å (of which 2 Se are now 3.76 to 4.04 Å away), and lies 2.5 Å off the site, and 4 Se atoms have moved 0.9 to 1.0 Å off their sites, and two Se have formed a bond of 2.35 Å.", "The defect's own relaxation in DD-RSH-CAM gained 0.63 eV at +3, 0.18 eV at +2, 0.17 eV at +1, 0.11 eV at 0, 0.18 eV at −1, 0.11 eV at −2 and 0.10 eV at −3.", "The following capture's numbers are only for information, and aren't settled, since one of its two states isn't counted as stable. At a charge of −1 the defect can capture a hole from the valence-band top, which frees 1.51 eV. Its luminescence isn't settled, since a carrier has a wide orbital, which in so small a cell gains too much by exchange with itself, so these numbers are only for information. The atoms then move, by 13.1 amu^½ Å in mass-weighted distance, and give 1.02 eV to phonons, so the emission peaks at 0.49 eV. Of that relaxation, 0.06 eV is the correction for the cell's size, mostly for the ions' polarisation beyond it. The motion and its forces are only those within the cell. Any error in DD-RSH-CAM's gap passes into these energies. So this capture's relaxation probably includes a step from one well to another, which one pair of parabolas doesn't describe, and no phonon energy, Huang–Rhys factor, barrier or width is given. This capture is at the level (0/−1), 1.51 eV above the valence-band top and 1.34 eV below the conduction-band bottom. That isn't among the levels above, since the state at a charge of −1 misses being stable by 0.21 eV where it comes nearest. In that state, with two unpaired electrons and 83% of the atoms' spin on one Cu and two Se, it has 4 Se at 2.37 to 2.49 Å, where Ge had 4 Se at 2.36 Å, and lies 0.4 Å off the site.", "Where Cu has a partly filled d or f shell, its levels are less sure, since its starting structures and spins come mostly from semilocal functionals, and a hybrid too can misplace such a shell. At a charge of +3 even the tetrahedra far from the defect turn, though they keep their bonds, so the energy there depends more than usual on the cell's size.", "At a charge of +3 it has moved so far that it is really an interstitial beside a vacancy."]}, "run_times": ["HSE06 single point, with a search for lower states, in our DFT code, 2 runs (48 atoms): 447 to 469 s each on 8 vCPUs (AMD EPYC, Intel Xeon).", "HSE06 relaxation, with a search for lower states, in our DFT code, 16 runs (48 atoms): 309 to 8,989 s each on 8 vCPUs (AMD EPYC, Intel Xeon).", "HSE06 band edges of the host in our DFT code, 2 runs (6 atoms): 10 to 18 s each on 16 vCPUs (AMD EPYC, Intel Xeon).", "HSE06 relaxation of the host's own cell in our DFT code (6 atoms): 11 s on 8 vCPUs (AMD EPYC).", "DD-RSH-CAM single point, with a search for lower states, in our DFT code, 2 runs (48 atoms): 631 to 6,324 s each on 8 vCPUs (Intel Xeon).", "DD-RSH-CAM relaxation, with a search for lower states, in our DFT code, 15 runs (48 atoms): 526 to 7,235 s each on 8 vCPUs (AMD EPYC, Intel Xeon).", "DD-RSH-CAM band edges of the host in our DFT code, 2 runs (6 atoms): 14 to 26 s each on 16 vCPUs (AMD EPYC, Intel Xeon).", "DD-RSH-CAM relaxation of the host's own cell in our DFT code (6 atoms): 17 s on 8 vCPUs (AMD EPYC).", "HSE06 single point of a reference in our DFT code, 2 runs (1 to 2 atoms): 14 to 18 s each on 8 vCPUs (AMD EPYC).", "r²SCAN+rVV10 single point, with a search for lower states, in our DFT code, 7 runs (48 atoms): 45 to 263 s each on 8 vCPUs (AMD EPYC, Intel Xeon).", "r²SCAN+rVV10 single point of a reference in our DFT code, 2 runs (1 to 2 atoms): 3 s each on 8 vCPUs (AMD EPYC).", "G₀W₀ of the host in our DFT code (6 atoms): 13 s on 16 vCPUs (AMD EPYC).", "G₀W₀ of a doped supercell in our DFT code, 3 runs (48 atoms): 56 to 123 s each on 16 vCPUs (AMD EPYC, Intel Xeon)."]}